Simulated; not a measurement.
{"material": "amorphous SiO₂/largely crystalline HfO₂ with an oxide layer of 50% Cs and 50% Sc", "family": "dipole layers between amorphous silica and largely crystalline hafnia", "design": {"dopant": "Cs", "codopant": "Sc", "share": 50}, "added_cations_1e14_per_cm2": {"Cs": 3.63, "Sc": 3.63}, "method": "Learned potentials made this structure. NEP89 quenched the two films, and PET-MAD relaxed them, and then, with every mass set to 25 u, melted the middle of the stack at 5000 K, held it at 3200 K for 4.5 ps, cooled it to 1400 K in 9 ps and then to 100 K, and relaxed it. r²SCAN at 500 eV (PAW, Γ point, dipole correction) then relaxed it for up to 12 steps, towards 0.12 eV/Å. Atoms tagged 0 stayed where the potentials put them, and those tagged 2 moved as one body. The undoped stacks' and crystalline oxides' values were calculated beforehand in the DFT code, with the same PAW files. A threshold shift is the vacuum step of a blank, which is the same stack with a layer of HfO₂, less this stack's.", "check_against_measurements": "This method missed its check: for six elements, differences between mean shifts were 0.32 V off, where 0.25 was allowed and predicting no change gives 0.44. That supports a large change's direction, and not its size. The other quantities are unchecked. No measured shift was compared for Cs. Measured with Sc alone, in other stacks: −0.05 V for a whole film of its oxide, with fixed charge taken out (Adachi et al., ECS Transactions 11(4), 157, 2007).", "limits": "There is no silicon channel, gate metal or fixed charge, and the layer was put at the interface by hand. The potentials have no explicit long-range electrostatics. PET-MAD's energies favour large dipoles more than r²SCAN's do, so it probably exaggerates differences between layers. The slab's free faces can set its gap. The melt's height is fixed by an assumed volume for each oxide, which the added thickness mostly repeats.", "note": "This is one small glass. Its step scatters from glass to glass by 0.6 to 1.2 V, depending on the layer, so only the mean of many is a prediction. A state's shares are as the DFT code divides it among the atoms, and another division would give other shares.", "zero_of_the_shifts": "The blank only adds HfO₂ to HfO₂, which should shift nothing, yet its vacuum step lies 0.26 ± 0.05 V from that of the stack with no layer, for an unknown cause. So the zero of these shifts is unsure by about that much, and those from the blank were mostly more negative than the measured ones.", "threshold_shift_of_all_cells_V": {"mean": -1.004, "standard_error": 0.094, "cells": 127, "mean_from_the_stack_with_no_layer": -0.738}, "r2SCAN": {"vacuum_step_hafnia_less_silica_eV": -1.025, "slab_gap_eV": 3.381, "highest_filled_state_shares": {"O": 0.93, "Si": 0.06, "Hf": 0.0, "Sc": 0.0, "Cs": 0.01}, "lowest_empty_state_shares": {"O": 0.49, "Si": 0.0, "Hf": 0.28, "Sc": 0.17, "Cs": 0.04}, "threshold_shift_V": -0.525, "largest_force_left_eV_per_angstrom": 0.097, "dopants": {"Cs": {"effective_coordination_number": 6.02, "oxygen_bond_angstrom": 3.15, "share_of_its_oxygens_on_Si": 0.75, "share_of_its_oxygens_on_Hf": 0.17}, "Sc": {"effective_coordination_number": 4.35, "oxygen_bond_angstrom": 2.031, "share_of_its_oxygens_on_Si": 0.36, "share_of_its_oxygens_on_Hf": 0.5}}, "Si_O_Si_bridges": 45, "oxygens_on_one_Si": 6, "O_O_bonds": 0}, "structure_from_the_learned_potentials": {"cell_angstrom": [10.5, 10.5, 30.0], "elements": "O O Si O O O O O O O Si O O O Si Si O O Si Si O O Si Si O O Si O Si Si O Si Si Si Si Si O Si Si O Si O Si O O O O O Si O O O O O O Si O O O O O O O Si O O Si O O O O O Hf O O Hf O O O O O Hf Hf Hf O Hf O O O O Hf O O O Hf O O Hf Hf O O O O O O O Hf O O O Hf Hf Hf O O O O O O O O Hf O O O Hf Hf Hf O Hf O Hf O O Hf O O O O Hf Hf Hf O O Sc Cs O Sc O Sc O O O Cs Sc O O O Cs Cs", "tags": "0101110100101101000010010111110001110000000001010000111101111101111110002112122122111122222122111122112112122111211221212211211212222112112212211111111111111111", "positions_angstrom": [[8.918, 8.432, 8.528], [3.163, 0.129, 12.304], [9.775, 1.052, 7.294], [7.962, 10.262, 10.333], [9.849, 8.354, 10.827], [5.567, 0.755, 11.201], [4.837, 8.443, 8.126], [9.775, 6.857, 12.915], [6.283, 1.078, 8.742], [0.777, 1.049, 6.707], [6.45, 8.047, 12.014], [5.702, 6.305, 5.697], [0.695, 0.339, 11.246], [4.854, 6.66, 10.098], [7.134, 6.383, 6.57], [1.595, 10.095, 12.399], [3.78, 4.45, 5.442], [2.109, 9.531, 5.582], [1.842, 8.138, 6.423], [5.511, 2.351, 8.096], [7.882, 5.593, 14.193], [2.535, 3.349, 7.396], [4.111, 5.93, 6.093], [8.77, 3.48, 10.611], [6.579, 3.515, 7.873], [1.121, 10.359, 13.868], [0.444, 1.46, 10.104], [3.497, 5.703, 12.015], [0.285, 7.437, 11.76], [8.496, 8.734, 10.042], [4.159, 5.885, 7.717], [8.142, 3.76, 7.595], [2.794, 3.078, 8.965], [1.164, 3.846, 14.226], [2.158, 4.985, 11.448], [9.125, 5.358, 13.212], [8.94, 2.442, 6.995], [2.239, 0.499, 6.28], [9.228, 8.556, 6.937], [8.087, 7.658, 6.168], [5.133, 6.892, 8.56], [8.111, 5.044, 6.57], [3.501, 2.99, 6.131], [4.367, 2.756, 9.165], [4.866, 2.257, 6.622], [10.21, 2.728, 10.796], [2.849, 6.98, 5.774], [5.64, 4.252, 11.208], [3.508, 9.333, 8.455], [3.264, 0.193, 7.561], [6.653, 6.576, 8.112], [2.259, 8.384, 7.992], [7.25, 7.87, 10.601], [0.997, 6.105, 11.17], [1.768, 3.973, 12.674], [4.357, 10.166, 11.319], [0.204, 7.961, 6.48], [2.403, 4.271, 10.007], [7.655, 2.289, 10.798], [5.905, 6.594, 12.485], [5.056, 8.872, 11.918], [2.123, 4.478, 15.38], [8.663, 4.085, 9.106], [6.887, 0.974, 10.249], [3.562, 9.81, 9.967], [8.75, 4.557, 11.827], [5.044, 5.663, 11.397], [1.864, 1.843, 9.458], [10.224, 4.614, 14.127], [9.102, 10.183, 6.685], [2.8, 1.732, 5.349], [9.939, 0.973, 8.914], [10.33, 7.961, 24.224], [5.075, 7.814, 20.827], [8.556, 4.68, 20.88], [6.829, 2.713, 24.227], [5.065, 10.364, 21.023], [1.582, 4.006, 24.598], [3.33, 1.238, 22.837], [5.027, 5.162, 20.987], [10.328, 9.213, 22.641], [3.33, 2.712, 24.225], [5.083, 1.142, 19.477], [10.371, 8.872, 20.557], [0.218, 7.719, 18.674], [10.195, 9.046, 17.267], [8.58, 1.568, 24.651], [3.33, 6.489, 22.839], [6.831, 6.488, 22.838], [8.578, 9.256, 24.599], [8.58, 5.376, 23.126], [8.482, 10.474, 20.897], [10.331, 6.49, 22.835], [1.579, 1.566, 24.649], [1.664, 1.118, 19.221], [3.306, 5.066, 18.866], [7.411, 8.707, 13.114], [10.417, 3.914, 20.44], [3.33, 7.962, 24.226], [5.079, 1.566, 24.65], [1.593, 10.333, 20.988], [8.618, 7.949, 20.591], [10.329, 1.239, 22.838], [3.363, 10.427, 19.079], [1.29, 1.879, 17.413], [5.08, 6.816, 24.651], [5.024, 6.406, 19.31], [6.829, 9.212, 22.642], [10.329, 3.963, 22.644], [6.563, 10.2, 18.915], [6.844, 8.84, 20.524], [8.494, 0.868, 19.098], [6.831, 7.961, 24.226], [3.424, 1.898, 15.835], [0.383, 4.93, 18.816], [5.076, 4.007, 24.599], [8.576, 4.008, 24.601], [1.678, 5.15, 21.007], [6.83, 1.239, 22.839], [6.097, 8.111, 15.779], [8.582, 6.816, 24.651], [5.08, 0.126, 23.126], [8.581, 10.388, 17.3], [8.761, 7.986, 16.273], [3.329, 3.962, 22.641], [3.352, 3.756, 20.481], [6.715, 3.893, 20.42], [1.578, 0.126, 23.123], [1.633, 2.62, 20.561], [5.079, 5.376, 23.126], [5.079, 9.256, 24.599], [8.578, 0.127, 23.126], [6.829, 3.961, 22.643], [1.487, 8.457, 12.185], [3.318, 8.975, 20.532], [1.578, 9.257, 24.597], [5.044, 2.611, 20.854], [6.283, 4.897, 18.804], [3.33, 9.211, 22.641], [10.33, 2.712, 24.227], [1.673, 6.392, 19.325], [1.579, 5.376, 23.126], [1.578, 6.816, 24.651], [10.457, 10.28, 19.016], [7.584, 7.5, 14.673], [3.262, 7.509, 14.714], [9.732, 2.357, 19.44], [1.74, 0.875, 15.535], [6.948, 2.218, 19.214], [2.718, 3.234, 16.962], [3.342, 7.601, 18.925], [6.557, 7.625, 18.761], [0.767, 2.348, 14.601], [8.72, 4.644, 16.969], [7.045, 8.829, 17.266], [3.542, 2.417, 18.822], [1.589, 7.784, 20.837], [1.277, 9.581, 16.404], [8.885, 0.87, 13.55], [4.895, 2.867, 13.477]]}, "structure_after_r2SCAN": {"cell_angstrom": [10.5, 10.5, 30.0], "elements": "O O Si O O O O O O O Si O O O Si Si O O Si Si O O Si Si O O Si O Si Si O Si Si Si Si Si O Si Si O Si O Si O O O O O Si O O O O O O Si O O O O O O O Si O O Si O O O O O Hf O O Hf O O O O O Hf Hf Hf O Hf O O O O Hf O O O Hf O O Hf Hf O O O O O O O Hf O O O Hf Hf Hf O O O O O O O O Hf O O O Hf Hf Hf O Hf O Hf O O Hf O O O O Hf Hf Hf O O Sc Cs O Sc O Sc O O O Cs Sc O O O Cs Cs", "tags": "0101110100101101000010010111110001110000000001010000111101111101111110002112122122111122222122111122112112122111211221212211211212222112112212211111111111111111", "positions_angstrom": [[8.918, 8.432, 8.528], [3.118, 0.095, 12.304], [9.775, 1.052, 7.294], [7.947, 10.252, 10.336], [9.762, 8.281, 10.863], [5.551, 0.737, 11.206], [4.837, 8.443, 8.126], [9.818, 6.768, 12.943], [6.283, 1.078, 8.742], [0.777, 1.049, 6.707], [6.402, 8.046, 11.968], [5.702, 6.305, 5.697], [0.683, 0.292, 11.202], [4.864, 6.607, 10.098], [7.134, 6.383, 6.57], [1.562, 10.008, 12.337], [3.78, 4.45, 5.442], [2.109, 9.531, 5.582], [1.842, 8.138, 6.423], [5.511, 2.351, 8.096], [7.842, 5.425, 14.127], [2.535, 3.349, 7.396], [4.111, 5.93, 6.093], [8.774, 3.46, 10.6], [6.579, 3.515, 7.873], [1.021, 10.15, 13.797], [0.45, 1.445, 10.097], [3.449, 5.728, 12.016], [0.256, 7.369, 11.738], [8.458, 8.718, 10.035], [4.159, 5.885, 7.717], [8.142, 3.76, 7.595], [2.794, 3.078, 8.965], [1.137, 3.7, 14.174], [2.138, 4.965, 11.436], [9.135, 5.278, 13.206], [8.94, 2.442, 6.995], [2.239, 0.499, 6.28], [9.228, 8.556, 6.937], [8.087, 7.658, 6.168], [5.133, 6.892, 8.56], [8.111, 5.044, 6.57], [3.501, 2.99, 6.131], [4.367, 2.756, 9.165], [4.866, 2.257, 6.622], [10.209, 2.703, 10.797], [2.849, 6.98, 5.774], [5.567, 4.21, 11.322], [3.508, 9.333, 8.455], [3.264, 0.193, 7.561], [6.653, 6.576, 8.112], [2.259, 8.384, 7.992], [7.176, 7.876, 10.544], [0.949, 6.04, 11.121], [1.769, 3.928, 12.645], [4.326, 10.159, 11.32], [0.204, 7.961, 6.48], [2.414, 4.277, 9.992], [7.644, 2.283, 10.787], [5.892, 6.594, 12.498], [5.003, 8.846, 11.894], [2.085, 4.27, 15.366], [8.663, 4.085, 9.106], [6.872, 0.968, 10.253], [3.55, 9.829, 9.956], [8.766, 4.552, 11.785], [5.004, 5.641, 11.431], [1.87, 1.843, 9.461], [10.204, 4.48, 14.108], [9.102, 10.183, 6.685], [2.8, 1.732, 5.349], [9.939, 0.973, 8.914], [9.931, 7.552, 24.128], [4.681, 7.424, 20.726], [8.16, 4.268, 20.783], [6.43, 2.304, 24.13], [4.668, 9.966, 20.924], [1.183, 3.597, 24.502], [2.93, 0.829, 22.741], [4.619, 4.779, 20.888], [9.929, 8.803, 22.544], [2.93, 2.303, 24.128], [4.698, 0.765, 19.405], [9.972, 8.487, 20.452], [-0.141, 7.362, 18.532], [9.813, 8.73, 17.16], [8.181, 1.158, 24.555], [2.93, 6.08, 22.743], [6.432, 6.079, 22.742], [8.179, 8.847, 24.502], [8.181, 4.966, 23.03], [8.1, 10.067, 20.802], [9.931, 6.081, 22.739], [1.179, 1.156, 24.553], [1.242, 0.768, 19.13], [2.904, 4.669, 18.744], [7.362, 8.652, 13.096], [10.029, 3.525, 20.348], [2.931, 7.553, 24.13], [4.68, 1.157, 24.554], [1.185, 9.944, 20.887], [8.225, 7.548, 20.467], [9.93, 0.83, 22.742], [2.951, 10.063, 18.996], [0.979, 1.604, 17.323], [4.681, 6.407, 24.554], [4.629, 6.035, 19.21], [6.43, 8.802, 22.546], [9.93, 3.554, 22.548], [6.185, 9.833, 18.83], [6.453, 8.452, 20.42], [8.11, 0.496, 19.011], [6.432, 7.552, 24.129], [3.24, 1.566, 15.903], [-0.02, 4.551, 18.73], [4.676, 3.597, 24.503], [8.177, 3.599, 24.504], [1.286, 4.765, 20.906], [6.431, 0.83, 22.742], [5.711, 7.861, 15.638], [8.183, 6.406, 24.555], [4.68, -0.284, 23.029], [8.192, 10.068, 17.202], [8.347, 7.669, 16.187], [2.93, 3.553, 22.544], [2.961, 3.373, 20.407], [6.311, 3.514, 20.334], [1.179, -0.283, 23.027], [1.245, 2.238, 20.49], [4.68, 4.967, 23.03], [4.68, 8.847, 24.503], [8.179, -0.282, 23.029], [6.43, 3.552, 22.546], [1.5, 8.382, 12.046], [2.913, 8.596, 20.43], [1.178, 8.847, 24.5], [4.657, 2.221, 20.788], [5.873, 4.51, 18.71], [2.93, 8.801, 22.545], [9.93, 2.303, 24.13], [1.27, 6.012, 19.218], [1.18, 4.967, 23.03], [1.179, 6.406, 24.554], [10.059, 9.903, 18.914], [7.218, 7.269, 14.535], [2.903, 7.348, 14.766], [9.409, 1.939, 19.352], [1.532, 0.629, 15.507], [6.579, 1.844, 19.169], [2.473, 2.951, 16.969], [2.945, 7.223, 18.827], [6.147, 7.26, 18.638], [0.776, 2.175, 14.455], [8.301, 4.536, 16.939], [6.658, 8.509, 17.154], [3.159, 2.046, 18.79], [1.183, 7.392, 20.735], [0.877, 9.335, 16.317], [8.815, 0.796, 13.48], [4.729, 2.758, 13.54]]}, "run_times": ["melt and quench of 2 cells with the learned potential PET-MAD, 64 runs (160 atoms): 2,066 to 4,854 s each on 4 vCPUs (AMD EPYC, Intel Xeon).", "r²SCAN relaxation, 127 runs (160 atoms): 124 to 1,353 s each on 16 vCPUs (AMD EPYC, Intel Xeon).", "HSE06 single point, 4 runs (160 atoms): 469 to 1,361 s each on 16 vCPUs (AMD EPYC, Intel Xeon)."]}